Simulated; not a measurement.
{"formula": "Cu4ZnFeGe2S8", "space_group": "Amm2", "property": "surface energy and band edges", "of": {"face": "(1 0 2)", "terminations": ["ZnGeS2, with Cu2S2 at 1.09 Å beneath it as cut", "Cu2S2, with FeGeS2 at 1.09 Å beneath it as cut"]}, "method": {"name": "r²SCAN on a slab, with HSE06 for the band edges that are marked so", "program": "dft", "known_error": "Magnets with a gap are untested, and on ten faces of other crystals ionisation energies were on average 0.8 eV too low in r²SCAN and 0.4 eV off in HSE06, and up to 1.7 and 1.1 too low."}, "notes": ["The slab was started in the crystal's magnetic order, and no other was tried at the face.", "The band edges are the crystal's own, and leave out the face's states in the gap, which either side may hold.", "The moments are sizes, for each element's outermost atoms, however deep those lie. Each is within a sphere whose radius is about 0.4 of its atom's shortest bond, so a change in that bond at the face changes the value by that alone.", "The cut breaks 8.8 Cu–S (2.28 Å), 1.5 Ge–S (2.26 Å) and 1.5 Zn–S (2.35 Å) bonds per nm², for the two new faces together.", "The slab's two sides differ, so its energy and stress are their means, and any pair of numbers is in the order of the terminations.", "The slab's atoms weren't shaken in DFT, so any distortion that orders the orbitals at the face may have been missed. In our tests with a U on six faces whose ions have a choice of orbitals, shaking lowered two surface energies, by 12 and 23%.", "The slab is bare and stoichiometric. A learned potential (PET-OMat) chose its cut and starting positions, from which r²SCAN relaxed it, with its middle held. A reconstruction may have been missed.", "The remaining notes are on the crystal's structure and ground state.", "r²SCAN can choose the wrong magnetic order, or give one to a crystal that really has none."], "caution": "Some of these results are doubtful; see the notes after them.", "structure": {"cell": {"a": 7.487, "b": 7.488, "c": 10.534}, "sites": [["Cu", "8f", 0.2512, 0.2492, 0], ["Zn", "2a", 0, 0, 0.2499], ["Fe", "2b", 0.5, 0, 0.7504], ["Ge", "2a", 0, 0, 0.7513], ["Ge", "2b", 0.5, 0, 0.2488], ["S", "4c", 0.2459, 0, 0.8761], ["S", "4c", 0.258, 0, 0.3769], ["S", "4d", 0, 0.2422, 0.6224], ["S", "4e", 0.5, 0.2457, 0.1248]], "relaxed_in": "r²SCAN", "starting_structure": "a calculated one from the Materials Project", "slab": {"atoms": 160, "thickness_A": 21.5, "surface_cell": {"a": 9.89, "b": 14.49, "gamma": 106.9}}}, "values": {"mean_surface_energy_J_per_m2": 0.59, "ionisation_energy_eV": [5.31, 5.3], "electron_affinity_eV": [4.43, 4.43], "ionisation_energy_hse06_eV": [5.85, 5.85], "electron_affinity_hse06_eV": [3.98, 3.98], "empty_surface_states_below_conduction_bottom_eV": 0.4, "mean_tensile_surface_stress_averaged_over_directions_N_per_m": 0.0, "outer_atoms_move_out_from_slab_middle_A": [{"Ge": 0.44, "S": {"least": -0.09, "greatest": 0.04}, "Zn": -0.52}, {"S": 0.24, "Cu": -0.74}], "moment_within_spheres_of_topmost_atoms_μB": [{"Fe": 3.4}, {"Fe": 3.37}], "their_moment_within_spheres_in_the_crystal_μB": [{"Fe": 3.2}, {"Fe": 3.2}]}, "ground_state": {"method": "r²SCAN", "program": "dft", "energy_above_hull_meV_per_atom": 2, "magnetic_order": "antiferromagnetic"}, "notes_on_the_results": {"notes": ["Another cut of this face, which the learned potential puts about as low or lower, wasn't calculated to the end or failed a check.", "The remaining notes are on the crystal's structure and ground state.", "Without a U, the gap in r²SCAN of a compound with moments on an open d shell can be several times too narrow."]}, "run_times": {"this_property": ["The learned potential PET-OMat, first guess at the structure, which DFT may not use (32 atoms): 15 s on 4 vCPUs (AMD EPYC).", "The learned potential PET-OMat, screening and relaxations of candidate slabs, 5 runs: from 58 s (at most 96 atoms, 1 face) to 5.9 min (at most 177 atoms, 6 faces) on 16 vCPUs (AMD EPYC), summing to 12 min.", "r²SCAN single point, 21 runs (spin-polarised): from 51 s (32 atoms, 54 k-points) to 15 min (96 atoms, 45 k-points, cell with vacuum) on 16 vCPUs, summing to 1.8 h.", "r²SCAN single point, 2 runs (160 atoms, spin-polarised, cell with vacuum): 16 min (25 k-points) and 20 min (24 k-points) on 32 vCPUs (Intel Xeon).", "r²SCAN relaxation in a fixed cell, 5 runs (spin-polarised, cell with vacuum): from 2.5 min (64 atoms, 8 k-points, 6 steps) to 6.6 min (96 atoms, 8 k-points, 6 steps) on 16 vCPUs (AMD EPYC), summing to 18 min.", "r²SCAN relaxation in a fixed cell, 2 runs (160 atoms, spin-polarised, cell with vacuum): 6.6 min (6 k-points, 6 steps) and 7.5 min (9 k-points, 5 steps) on 32 vCPUs (AMD EPYC).", "r²SCAN single point with band energies, 4 runs (spin-polarised): from 24 s (32 atoms, 18 k-points, bands at 1 k-point) to 18 min (160 atoms, 6 k-points, bands at 14 k-points, cell with vacuum) on 16 vCPUs (AMD EPYC), summing to 29 min.", "r²SCAN single point with band energies (160 atoms, 25 k-points, bands at 10 k-points, spin-polarised, cell with vacuum): 18 min on 32 vCPUs (Intel Xeon).", "HSE06 single point with band energies (32 atoms, 18 k-points, bands at 5 k-points, spin-polarised): 2.0 min on 32 vCPUs (AMD EPYC).", "HSE06 single point, 2 runs (spin-polarised, cell with vacuum): 14 min (64 atoms, 6 k-points) and 22 min (96 atoms, 4 k-points) on 16 vCPUs (AMD EPYC).", "HSE06 single point, out of memory (96 atoms, 4 k-points, spin-polarised, cell with vacuum): 15 s on 16 vCPUs (AMD EPYC).", "Together these used 91 vCPU-hours.", "These runs were for 5 cuts of its faces together."]}}